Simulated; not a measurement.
{"step": "Al(CH3)3Cl* + MoCl4* → Al(CH3)2Cl* + Mo(CH3)Cl4*", "face": "Mo(111)", "about": "Part of a network of reactions for the thermal atomic layer deposition of Mo on itself. The slab was cut from the crystal at rev-vdW-DF2's lattice (a = 3.149 Å), and is 9.7 Å thick, with its lowest 50% of atoms held. In rev-vdW-DF2 its surface energy is 8% above that of the lowest face that was tried, (110). In rev-vdW-DF2's tests of this slab with Cl, CO and an adatom, a finer k-mesh than the energies' moved an energy of adsorption by up to 0.03 eV (1.5%), a wider cell (where the site was the same) by 0.010 eV (0.6%), and more held layers by 0.06 eV (3.7%), where the percentages are of those energies' mean size.", "method": "Plane-wave PAW DFT in our DFT code. rev-vdW-DF2 made the structures and vibrations, from starts that learned potentials proposed, and r²SCAN+rVV10, optB88-vdW and RPBE are single points on those structures. optB88-vdW is close kin to rev-vdW-DF2, so their agreement shows little, and RPBE has no dispersion, so it binds large fragments too weakly. A star marks what is adsorbed. Each fragment is alone in its cell on a clean face, where a film that grows is crowded and rough. Energies are electronic, with no zero-point energy unless they say so. The slab is Mo108, with its lowest 54 atoms held, in a cell of 1.55 nm² by 30 Å, with a dipole correction. Its k-mesh is 2×2 shifted for structures and 2×2 shifted for energies, which are extrapolated from a Gaussian smearing of 0.2 eV. Each energy had a search for lower electronic states. rev-vdW-DF2's also tested for a magnet, and the other methods have spin only where it found one. Wavenumbers are with the slab held still, so by the reduced mass the stretch of a bond to one of its atoms is too low, by up to about half where that atom is much the lighter. Reactants and products are each at their lowest found, and apart, from runs that aren't among those timed here. For a metal complex that any cycle doses, a whole silane, H2, O2, O3 and N2O, that is only among the forms in which it lands from the gas. Atoms count as bonded within 1.22 times the sum of their covalent radii plus 0.1 Å, and hollows of different stacking aren't told apart.", "search": "The learned potential PET-MAD began 36 scans and 80 guesses with the bonds half made, and refined the lowest. Another learned potential climbed from 32 copies of the lowest tops. DFT tried 2 of the lowest paths, and a lower one may exist. Moves between sites and conformers are taken to be faster than the step. One calculator jumped between all these structures, which is the likely cause of any warning on its trajectory's energy.", "known_errors": ["Against 15 barriers of small molecules on Ru, Rh, Ir and NiAl, derived from measurements (three are those of functionals that match molecular beams, one of them RPBE), the mean absolute error was 0.41 eV (46% of the mean size) in rev-vdW-DF2, 0.50 (55%) in r²SCAN+rVV10, 0.35 (39%) in optB88-vdW and 0.16 (18%) in RPBE. On average rev-vdW-DF2 put the 7 from the gas 0.56 eV (77%) too low, the 5 splittings on the surface 0.29 eV (31%) too low and the 3 recombinations 0.28 eV (22%) too high. In rev-vdW-DF2, 29 differences between them of over 0.2 eV (0.87 on average) were 58% off, and 86% had the right sign. So rev-vdW-DF2 missed our pass mark (0.2 eV and 25%, with differences under 50% off and 85% right in sign). RPBE met it. Trends between faces are barely tested. No measured case had a halogen, a precursor or a large ligand, or was on Mo or a silicide.", "In all 26 whole reactions that were checked against tabulated enthalpies (of metal halides, carbonyls and RuO₄), all four methods put the way from the gaseous precursor to the film too far uphill, by a mean 1.6 to 1.9 eV a molecule (47% to 57% of the mean size). Their spread doesn't show this error, and how it's shared among the steps is unknown.", "A random 162 steps were searched again on PET-MAD alone, about three times as hard and from another seed. In rev-vdW-DF2 its top was over 0.1 eV lower (about 14% of a typical barrier) in 24, and that much higher in 11. Only 10 of the lower ones were converged saddles that lead to the products, and those were at most 0.5 eV lower.", "As a test of the program alone, VASP made r²SCAN+rVV10 single points on the same structures for 1099 steps of smaller fragments without spin. Its barriers differed from our DFT code's by a mean 0.004 eV (0.6% of their mean size), and by at most 0.03."], "outcome": "On the lowest proposed path DFT couldn't converge this step's saddle, so the barrier is only an estimate, which may be too high or too low. The top is no stationary point: DFT relaxed it with its reacting coordinates held where PET-MAD's path was highest, and with springs on any other bond within the adsorbate that was about to part. ", "reaction_energy_eV": {"rev-vdW-DF2": -1.58, "r²SCAN+rVV10": -1.8, "optB88-vdW": -1.35, "RPBE": -1.36, "range": "0.45 eV, 30% of their mean size (0.45 eV without RPBE)", "signs": "agree"}, "in_rev-vdW-DF2": {"apart": {"Al(CH3)3Cl*": "Al to 3 Mo; C to 1 Mo (×2); H to 1 Mo; Cl to 1 Mo", "MoCl4*": "Mo to 4 Mo; Cl to 1 Mo (×3); Cl to 3 Mo", "Al(CH3)2Cl*": "Al to 7 Mo; C to 1 Mo (×2); Cl to 1 Mo", "Mo(CH3)Cl4*": "Mo to 6 Mo; Cl to 1 Mo (×2); Cl to 2 Mo (×2)"}, "at_the_top": {"bonds_to_the_slab_Å": {"C2–Mo(s)": [2.54], "C10–Mo(s)": [2.48], "H12–Mo(s)": [2.16], "Cl14–Mo(s)": [2.48], "Mo15–Mo(s)": [2.48, 2.68, 2.96], "Cl16–Mo(s)": [2.62, 2.66, 2.79], "Cl17–Mo(s)": [2.5], "Cl18–Mo(s)": [2.47], "Cl19–Mo(s)": [2.44]}, "own_bonds_Å": {"Al1–C2": 2.04, "Al1–C6": 1.96, "Al1–C10": 2.05, "Al1–Cl14": 2.37, "Mo15–Cl16": 2.51, "Mo15–Cl17": 2.48, "Mo15–Cl18": 2.45, "Mo15–Cl19": 2.45}, "bader_charge_e": -2.12, "bader_charges_e": {"Al1": 2.29, "C2": -0.72, "C6": -0.71, "C10": -0.72, "Cl14": -0.74, "Mo15": 0.85, "Cl16": -0.61, "Cl17": -0.59, "Cl18": -0.56, "Cl19": -0.59}, "work_function_eV": {"clean": 4.27, "with_it": 4.53}, "d_band_centre_of_the_bonded_atoms_when_clean_eV": -0.12, "largest_move_of_a_slab_atom_Å": 0.2}}, "notes": ["Whatever has over nine atoms other than H is in a wider cell than the rest. Each energy is taken against its own cell's clean slab.", "Past the top further bonds part, to give Al(CH3)2* + Mo(CH3)Cl* + 4 Cl*, so the path doesn't end at the equation's products, and any backward rate follows only from detailed balance."], "run_times": ["a search for a fragment's poses with the learned potential PET-MAD (122 atoms): 1,261 s on 16 vCPUs (Intel Xeon).", "a search for a step's saddles with the learned potential PET-MAD (127 atoms): 4,202 s on 16 vCPUs (Intel Xeon).", "rev-vdW-DF2 search for a saddle and its ends in our DFT code, with the learned potential PET-MAD choosing the steps (127 atoms): 12,871 s on 16 vCPUs (Intel Xeon).", "rev-vdW-DF2 relaxation of a slab in our DFT code (108 atoms): 110 s on 16 vCPUs (AMD EPYC).", "rev-vdW-DF2 single point on a slab in our DFT code, with a search for lower electronic states, 2 runs (108 atoms): 114 to 1,089 s each on 16 vCPUs (AMD EPYC, Intel Xeon).", "r²SCAN+rVV10 single point on a slab in our DFT code, with a search for lower electronic states, 2 runs (108 to 127 atoms): 329 to 337 s each on 16 vCPUs (AMD EPYC).", "optB88-vdW single point on a slab in our DFT code, with a search for lower electronic states, 2 runs (108 to 127 atoms): 138 to 147 s each on 16 vCPUs (AMD EPYC).", "RPBE single point on a slab in our DFT code, with a search for lower electronic states, 2 runs (108 to 127 atoms): 66 to 93 s each on 16 vCPUs (AMD EPYC).", "searches for saddles and their ends with a learned potential, and not DFT (127 atoms): 38 s on one shared H100.", "a run of our DFT code that needed more memory (127 atoms): 781 s on 16 vCPUs (Intel Xeon).", "rev-vdW-DF2 single point on a slab in our DFT code, with a search for lower electronic states (127 atoms): 455 s on 32 vCPUs (AMD EPYC).", "rev-vdW-DF2 force constants of an adsorbate by finite differences in our DFT code, 4 runs (127 atoms): 1,404 to 3,472 s each on 16 vCPUs (AMD EPYC, Intel Xeon)."]}